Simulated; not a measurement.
{"formula": "KNdCdCl6", "space_group": "P-31c", "property": "effective masses", "method": {"name": "r²SCAN+rVV10 without spin–orbit coupling or phonons, as the bare bands' conductivity masses, averaged over each edge's carriers at 300 K", "program": "Our DFT code and BoltzTraP2 26.3.1"}, "notes": ["A carrier's mass is the harmonic mean over directions.", "The distance to the next band is the least at one k-point, among the states within 0.1 eV of the edge.", "Real 4f levels, which are left out, can lie within the gap, and then take the place of a band edge.", "Coordinates of k are in the reciprocal axes of the conventional cell.", "The remaining notes are on the crystal's structure and ground state.", "Nd is calculated as trivalent, with its 4f electrons held in the core, so their moment and levels are left out. Its PAW file is pslibrary's, regenerated with an added f projector that was set by agreement with VASP.", "The gap in r²SCAN+rVV10 is usually too narrow, but the 4f levels that are left out, above all Pr's and Tb's, can really lie inside a wide gap, and make the real one narrower still."], "caution": "Some of these results are doubtful; see the notes after them.", "values": {"electron_mass_mₑ": 1.4, "electron_masses_by_direction_mₑ": {"in the ab plane": 0.95, "along c": 12}, "electron_density_of_states_mass_mₑ": 1.7, "effective_density_of_conduction_states_at_300_K_per_cm3": 5.4e+19, "conduction_bottom_at": "Γ", "distance_to_the_next_conduction_band_eV": 0.0, "hole_mass_mₑ": 12, "hole_masses_by_direction_mₑ": {"in the ab plane": 11, "along c": 14}, "hole_density_of_states_mass_mₑ": 22, "effective_density_of_valence_states_at_300_K_per_cm3": 2.7e+21, "valence_top_at": "near k = (0.27, −0.14, 0.41)", "distance_to_the_next_valence_band_eV": 0.0}, "structure": {"cell": {"a": 6.979, "c": 13.023}, "sites": [["K", "2b", 0, 0, 0], ["Nd", "2c", "1/3", "2/3", 0.25], ["Cd", "2d", "2/3", "1/3", 0.25], ["Cl", "12i", 0.0121, 0.3735, 0.6329]], "relaxed_in": "r²SCAN+rVV10", "starting_structure": "a calculated one from the Alexandria database"}, "ground_state": {"method": "r²SCAN+rVV10", "program": "our DFT code", "energy_above_hull_meV_per_atom": 69, "magnetic_order_without_4f_moments": "none"}, "notes_on_the_results": {"notes": ["The valence band comes within 0.02 eV of its top at Γ too.", "A check of the slopes at some points suggests that the interpolation makes the holes about 9% too light."], "on_the_method": {"known_error": "We have no test on bands as narrow as its holes', whose masses depend strongly on the functional, and whose real carriers often hop as small polarons."}}, "run_times": {"this_property": ["Our DFT code, r²SCAN+rVV10 single point with band energies, 4 runs (18 atoms, 32 k-points): from 6 s (bands at 24 k-points) to 41 s (bands at 320 k-points) on 16 vCPUs, summing to 92 s.", "Our DFT code, r²SCAN+rVV10 single point with band energies, 2 runs (18 atoms, 32 k-points): 23 s (bands at 1 k-point) and 27 s (bands at 6 k-points) on 4 vCPUs (Intel Xeon).", "BoltzTraP2, band interpolation and Boltzmann transport (18 atoms, 17 bands, 99 irreducible k-points): 5 s on 4 vCPUs (Intel Xeon).", "Together these used 28 vCPU-minutes."]}}